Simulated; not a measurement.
{"material": "LuSi on AlGaN₂(0001)", "family": "contacts to nitride semiconductors", "design": {"semiconductor": "AlGaN2", "face": "(0001)", "contact": "LuSi"}, "name": "LuSi on AlGaN₂(0001)", "semiconductor": "AlGaN2", "semiconductor_face": "(0001)", "contact": "LuSi", "contact_structure": "CrB type", "contact_space_group": "Cmcm", "spin": "none, so any magnetic order is left out", "terminating_element": null, "segregated_element": null, "method": "Periodic cells of alternating semiconductor and contact, each with two interfaces and its own orientation of the contact, which takes the strain. The learned potential PET-MAD chose each cell's endings and arrangement. Our DFT code then relaxed all but the semiconductor's middle in r²SCAN (PAW, 480 eV). That build's own runs of the bulk crystals set its energies and levels against tables of the crystals' lattices, energies of formation and HSE06 band edges. A barrier joins r²SCAN's Fermi level to the bulk's HSE06 band edges through the electrostatic potential in that middle, with spin–orbit coupling in the valence edge. It is the named face's, and the interface energy is the mean of that face's and the opposite one's. The interface energy is against the bulk semiconductor and the strained contact, whose strain energy is the learned potential's, at the chemical potentials given, which are in the middle of any range that is left free, and against the pure element for any added atoms. That with no reservoir has each cell at the potentials that favour it least, of those that the two crystals allow with the difference between the two mixed elements held as given. A relaxation has settled once its forces are under 0.12 eV/Å and the next step promises under 0.03 eV, or once they are under 0.35 eV/Å and two steps have gained under 0.03 eV.", "check_against_measurements": {"summary": "This method failed its comparison with measurements on such contacts. Against published electron barriers of 13 contacts on GaN and AlN, it was 1.16 eV off (root mean square), though studies of n-type and p-type layers differ by more than that among themselves. Within one study, the difference between two contacts was 1.00 eV off, which is worse than the 0.42 eV of predicting none. AlGaN₂, BN, most compounds and interface energies are unchecked. That comparison came before the search was made to favour stoichiometric faces, and a rerun of most of its cases was still worse than predicting none. The calculated gaps of GaN and AlN are 3.15 and 5.61 eV, against a measured 3.43 (Liu et al., MRS Proceedings) and 6.02 (Physical Review B 82, 075208, 2010). So these values are this method's, and aren't known to be a real contact's.", "properties": {}}, "notes": ["across this face the ordered alloy is a stack of pure planes, and each face is tried with only three of its four endings, so which parent compound's layer the contact meets, and a surplus of up to a plane, needn't be a preference", "on this polar face the barrier is rough, as the potential's slope in the semiconductor's middle is followed in a straight line to the face", "the 4f electrons of Lu are held in the core, as for a trivalent atom", "every interface is clean and at 0 K; the search lets the outer 3 to 4 Å of each crystal mix, which for a reactive metal can take up most or all of the contact, as that may be only 11 Å thick", "the search is short and can miss the lowest arrangement, and the barriers have no image lowering or band bending", "the k-mesh is shifted to leave out the zone's centre, so states at a band's very edge aren't sampled; a negative barrier means that the Fermi level lies in the band, and its size is rough", "VASP supplied the band edges' small steps from the k-mesh to the true extrema, and the spin–orbit shift", "the two mixed elements' chemical potentials differ as the energies of formation of AlN and GaN do, or as nearly as the contact allows", "in choosing the cells, any more or less N than a stoichiometric face has was priced at whichever end of the semiconductor's range of chemical potentials favours it least", "AlGaN₂ is an ordered crystal, which stands for the alloy with equal parts", "the search could add or remove outer atoms, so the element that meets the contact needn't be the one that usually ends this face"], "caution": "Some of these results are doubtful; see the notes after them.", "electron_barrier_eV": 1.12, "hole_barrier_eV": 3.06, "hse06_band_gap_eV": 4.18, "interface_energy_J_per_m2": 0.12, "interface_energy_with_no_reservoir_J_per_m2": 1.03, "values_are": "means over the cells", "cells_without_a_result": 0, "barrier_standard_error_eV": 0.71, "barrier_standard_error_is": "from these cells' scatter", "chemical_potentials_against_the_elements_eV": {"Al": -2.6, "Ga": -0.65, "N": -0.65, "Lu": -0.85, "Si": -0.85}, "cells": [{"contact_face": "(010)", "contact_strains_percent": [0.2, -3.9], "area_angstrom2": 60.0, "formula": "Al28Ga29Lu25N64Si20", "electron_barrier_eV": 0.41, "hole_barrier_eV": 3.78, "interface_energy_J_per_m2": -0.09, "rough_electron_barrier_at_the_opposite_face_eV": 1.29, "k_mesh": [4, 4, 1], "largest_force_eV_per_angstrom": 0.038, "relaxation_settled": true, "thickest_mixed_layer_angstrom": 1.6, "contact_atoms": 45, "contact_atoms_over_3.6_angstrom_from_the_semiconductors": 27, "structure_from_the_learned_potential": {"lattice_angstrom": [[-1.573, 8.172, 0.0], [-6.291, -5.448, 0.0], [-0.23, -2.048, 36.94]], "species": ["Lu", "Lu", "Lu", "Lu", "N", "Lu", "Lu", "Lu", "Lu", "Ga", "Si", "Si", "N", "N", "N", "N", "N", "N", "N", "Ga", "Ga", "Ga", "Ga", "Ga", "Ga", "Ga", "N", "N", "N", "N", "N", "N", "N", "Al", "Al", "Al", "Al", "Al", "Al", "Al", "N", "N", "N", "N", "N", "N", "N", "Ga", "Ga", "Ga", "Ga", "Ga", "Ga", "Ga", "N", "N", "N", "N", "N", "N", "N", "Al", "Al", "Al", "Al", "Al", "Al", "Al", "N", "N", "N", "N", "N", "N", "N", "Ga", "Ga", "Ga", "Ga", "Ga", "Ga", "Ga", "N", "N", "N", "N", "N", "N", "N", "Al", "Al", "Al", "Al", "Al", "Al", "Al", "N", "N", "N", "N", "N", "N", "N", "Ga", "Ga", "Ga", "Ga", "Ga", "Ga", "Ga", "Al", "Al", "Al", "N", "N", "N", "N", "N", "N", "N", "Al", "Al", "Al", "Al", "Lu", "N", "N", "N", "N", "Si", "Si", "Lu", "N", "Lu", "N", "Lu", "Lu", "N", "Lu", "Lu", "Lu", "Lu", "Si", "Si", "Si", "Si", "Si", "Si", "Si", "Si", "Lu", "Lu", "Lu", "Lu", "Lu", "Lu", "Lu", "Lu", "Si", "Si", "Si", "Si", "Si", "Si", "Si", "Si"], "cartesian_positions_angstrom": [[-1.482, 5.495, -15.254], [-2.291, 0.061, -15.118], [-5.344, -2.689, -15.05], [-4.623, 2.75, -15.031], [-1.522, 5.428, -13.119], [-7.638, 2.572, -12.77], [-1.65, 3.026, -12.759], [-3.703, 5.587, -12.708], [-5.671, -0.042, -12.647], [-2.789, 0.315, -12.457], [-4.994, -2.85, -12.362], [-4.613, 2.694, -12.301], [-4.738, -2.737, -10.572], [-7.854, 2.699, -10.562], [-1.582, 2.75, -10.56], [-3.199, 5.448, -10.538], [-4.718, 2.722, -10.519], [-3.144, 0.011, -10.523], [-6.241, -0.007, -10.508], [-1.577, 4.578, -9.895], [-6.342, -3.66, -9.88], [-1.555, -0.92, -9.854], [-6.31, 1.791, -9.832], [-3.107, 1.832, -9.832], [-4.718, 4.547, -9.818], [-4.707, -0.909, -9.811], [-6.291, -3.63, -7.925], [-1.576, 4.548, -7.926], [-1.572, -0.905, -7.907], [-6.285, 1.818, -7.897], [-4.731, 4.533, -7.895], [-3.149, 1.818, -7.898], [-4.704, -0.923, -7.889], [-1.57, 2.736, -7.326], [-6.295, -0.005, -7.32], [-3.142, 5.449, -7.32], [-0.0, 0.004, -7.318], [-3.137, -0.001, -7.304], [-4.728, -2.734, -7.299], [-4.72, 2.719, -7.298], [-4.722, -2.726, -5.425], [-6.292, -0.0, -5.437], [-3.146, 0.001, -5.427], [-4.718, 2.724, -5.424], [-0.001, 0.002, -5.435], [-1.572, 2.726, -5.44], [-3.148, 5.448, -5.437], [-6.295, -3.632, -4.755], [-1.574, 4.541, -4.759], [-4.72, -0.906, -4.756], [-6.293, 1.816, -4.757], [-1.572, -0.909, -4.757], [-3.142, 1.818, -4.756], [-4.718, 4.542, -4.754], [-6.291, -3.632, -2.798], [-1.573, 4.54, -2.798], [-4.718, -0.908, -2.798], [-6.291, 1.816, -2.798], [-1.573, -0.908, -2.798], [-3.145, 1.816, -2.798], [-4.718, 4.54, -2.798], [-4.718, -2.724, -2.226], [-6.291, 0.0, -2.226], [-3.145, 0.0, -2.226], [-4.718, 2.724, -2.226], [0.0, 0.0, -2.226], [-1.573, 2.724, -2.226], [-3.145, 5.448, -2.226], [-4.718, -2.724, -0.334], [-6.291, 0.0, -0.334], [-3.145, 0.0, -0.334], [-4.718, 2.724, -0.334], [0.0, 0.0, -0.334], [-1.573, 2.724, -0.334], [-3.145, 5.448, -0.334], [-6.291, -3.632, 0.334], [-1.573, 4.54, 0.334], [-4.718, -0.908, 0.334], [-6.291, 1.816, 0.334], [-1.573, -0.908, 0.334], [-3.145, 1.816, 0.334], [-4.718, 4.54, 0.334], [-6.291, -3.632, 2.3], [-1.573, 4.54, 2.3], [-4.718, -0.908, 2.3], [-6.291, 1.816, 2.3], [-1.573, -0.908, 2.3], [-3.145, 1.816, 2.3], [-4.718, 4.54, 2.3], [-4.718, -2.724, 2.872], [-6.291, 0.0, 2.872], [-3.145, 0.0, 2.872], [-4.718, 2.724, 2.872], [0.0, 0.0, 2.872], [-1.573, 2.724, 2.872], [-3.145, 5.448, 2.872], [-4.709, -2.718, 4.998], [-6.312, 0.012, 4.789], [-3.127, -0.014, 4.783], [-4.719, 2.699, 4.816], [-0.048, -0.01, 4.769], [-1.598, 2.741, 4.778], [-3.091, 5.47, 4.768], [-6.39, -3.68, 5.376], [-1.566, 4.534, 5.471], [-4.724, -0.788, 5.396], [-6.353, 1.833, 5.372], [-1.587, -0.929, 5.5], [-3.121, 1.778, 5.406], [-4.589, 4.521, 5.321], [-4.68, -2.748, 7.114], [-4.723, 2.73, 7.55], [-3.157, -0.046, 8.13], [-3.181, 1.758, 7.418], [-6.329, 1.888, 7.364], [-4.656, 4.55, 7.41], [-1.591, -0.921, 7.458], [-1.568, 4.514, 7.441], [-6.289, -3.618, 7.408], [-4.757, -0.928, 7.506], [-1.637, 2.672, 7.972], [-6.336, 0.118, 7.928], [-0.03, 0.027, 8.03], [-3.105, 5.45, 8.134], [-5.794, -1.921, 9.78], [-1.424, 2.434, 9.824], [-6.301, 0.198, 9.803], [-0.116, -0.071, 9.912], [-2.867, 5.439, 10.0], [-1.444, 6.37, 10.502], [-1.623, 0.813, 10.526], [-2.52, 3.615, 11.333], [-3.088, -0.004, 9.999], [-4.748, 0.897, 11.384], [-4.854, -2.409, 11.545], [-2.765, -1.826, 11.428], [-6.724, 3.566, 11.627], [-4.59, 3.051, 11.628], [-2.014, 0.738, 13.733], [-5.291, -1.984, 13.684], [-1.317, 6.192, 13.716], [-4.458, 3.397, 13.86], [-1.719, 3.471, 14.339], [-4.826, 0.689, 14.369], [-2.497, -1.996, 14.38], [-5.606, -4.716, 14.455], [-0.527, 2.1, 16.007], [-3.662, -0.644, 16.0], [-2.875, 4.811, 15.994], [-6.018, 2.066, 16.035], [-3.262, 2.071, 16.666], [-6.418, -0.639, 16.654], [-4.064, -3.36, 16.681], [-0.911, -0.638, 16.665], [-0.516, 2.079, 18.856], [-3.669, -0.645, 18.886], [-2.888, 4.815, 18.851], [-6.026, 2.083, 18.896], [-3.277, 2.076, 19.52], [-6.416, -0.634, 19.526], [-4.064, -3.364, 19.559], [-0.913, -0.634, 19.549], [-2.085, 0.715, 21.143], [-5.255, -1.999, 21.148], [-4.444, 3.432, 21.135], [-1.315, 6.183, 21.148]]}, "structure_relaxed_in_r2scan": {"lattice_angstrom": [[-1.573, 8.172, 0.0], [-6.291, -5.448, 0.0], [-0.185, -2.061, 36.86]], "species": ["Lu", "Lu", "Lu", "Lu", "N", "Lu", "Lu", "Lu", "Lu", "Ga", "Si", "Si", "N", "N", "N", "N", "N", "N", "N", "Ga", "Ga", "Ga", "Ga", "Ga", "Ga", "Ga", "N", "N", "N", "N", "N", "N", "N", "Al", "Al", "Al", "Al", "Al", "Al", "Al", "N", "N", "N", "N", "N", "N", "N", "Ga", "Ga", "Ga", "Ga", "Ga", "Ga", "Ga", "N", "N", "N", "N", "N", "N", "N", "Al", "Al", "Al", "Al", "Al", "Al", "Al", "N", "N", "N", "N", "N", "N", "N", "Ga", "Ga", "Ga", "Ga", "Ga", "Ga", "Ga", "N", "N", "N", "N", "N", "N", "N", "Al", "Al", "Al", "Al", "Al", "Al", "Al", "N", "N", "N", "N", "N", "N", "N", "Ga", "Ga", "Ga", "Ga", "Ga", "Ga", "Ga", "Al", "Al", "Al", "N", "N", "N", "N", "N", "N", "N", "Al", "Al", "Al", "Al", "Lu", "N", "N", "N", "N", "Si", "Si", "Lu", "N", "Lu", "N", "Lu", "Lu", "N", "Lu", "Lu", "Lu", "Lu", "Si", "Si", "Si", "Si", "Si", "Si", "Si", "Si", "Lu", "Lu", "Lu", "Lu", "Lu", "Lu", "Lu", "Lu", "Si", "Si", "Si", "Si", "Si", "Si", "Si", "Si"], "cartesian_positions_angstrom": [[-1.583, 5.549, -15.254], [-2.387, 0.116, -15.12], [-5.44, -2.648, -15.049], [-4.736, 2.839, -15.053], [-1.604, 5.547, -13.11], [-7.705, 2.538, -12.75], [-1.674, 3.084, -12.733], [-3.783, 5.593, -12.72], [-5.739, -0.037, -12.718], [-2.856, 0.382, -12.426], [-5.074, -2.904, -12.384], [-4.541, 2.58, -12.294], [-4.741, -2.742, -10.554], [-7.848, 2.699, -10.535], [-1.579, 2.763, -10.526], [-3.205, 5.451, -10.532], [-4.704, 2.715, -10.488], [-3.12, 0.029, -10.448], [-6.24, -0.007, -10.524], [-1.576, 4.591, -9.907], [-6.338, -3.657, -9.885], [-1.555, -0.92, -9.857], [-6.297, 1.788, -9.85], [-3.098, 1.838, -9.806], [-4.724, 4.544, -9.834], [-4.697, -0.904, -9.847], [-6.295, -3.634, -7.9], [-1.574, 4.551, -7.907], [-1.567, -0.91, -7.882], [-6.284, 1.816, -7.885], [-4.732, 4.534, -7.885], [-3.145, 1.825, -7.856], [-4.708, -0.922, -7.886], [-1.566, 2.739, -7.325], [-6.291, -0.005, -7.331], [-3.143, 5.448, -7.327], [0.002, 0.0, -7.323], [-3.138, -0.003, -7.316], [-4.729, -2.731, -7.312], [-4.722, 2.722, -7.301], [-4.72, -2.726, -5.419], [-6.289, -0.001, -5.428], [-3.145, -0.001, -5.419], [-4.719, 2.725, -5.412], [0.001, -0.0, -5.423], [-1.569, 2.727, -5.424], [-3.147, 5.445, -5.426], [-6.292, -3.633, -4.762], [-1.572, 4.541, -4.765], [-4.719, -0.908, -4.764], [-6.292, 1.814, -4.763], [-1.572, -0.91, -4.766], [-3.142, 1.817, -4.765], [-4.718, 4.542, -4.761], [-6.291, -3.632, -2.798], [-1.573, 4.54, -2.798], [-4.718, -0.908, -2.798], [-6.291, 1.816, -2.798], [-1.573, -0.908, -2.798], [-3.145, 1.816, -2.798], [-4.718, 4.54, -2.798], [-4.718, -2.724, -2.226], [-6.291, 0.0, -2.226], [-3.145, 0.0, -2.226], [-4.718, 2.724, -2.226], [0.0, 0.0, -2.226], [-1.573, 2.724, -2.226], [-3.145, 5.448, -2.226], [-4.718, -2.724, -0.334], [-6.291, 0.0, -0.334], [-3.145, 0.0, -0.334], [-4.718, 2.724, -0.334], [0.0, 0.0, -0.334], [-1.573, 2.724, -0.334], [-3.145, 5.448, -0.334], [-6.291, -3.632, 0.334], [-1.573, 4.54, 0.334], [-4.718, -0.908, 0.334], [-6.291, 1.816, 0.334], [-1.573, -0.908, 0.334], [-3.145, 1.816, 0.334], [-4.718, 4.54, 0.334], [-6.291, -3.632, 2.3], [-1.573, 4.54, 2.3], [-4.718, -0.908, 2.3], [-6.291, 1.816, 2.3], [-1.573, -0.908, 2.3], [-3.145, 1.816, 2.3], [-4.718, 4.54, 2.3], [-4.718, -2.724, 2.872], [-6.291, 0.0, 2.872], [-3.145, 0.0, 2.872], [-4.718, 2.724, 2.872], [0.0, 0.0, 2.872], [-1.573, 2.724, 2.872], [-3.145, 5.448, 2.872], [-4.71, -2.718, 4.769], [-6.296, -0.005, 4.77], [-3.144, -0.023, 4.767], [-4.71, 2.726, 4.792], [-0.031, 0.003, 4.75], [-1.572, 2.725, 4.768], [-3.118, 5.456, 4.766], [-6.285, -3.636, 5.424], [-1.569, 4.53, 5.465], [-4.722, -0.904, 5.455], [-6.333, 1.824, 5.359], [-1.579, -0.918, 5.481], [-3.12, 1.778, 5.4], [-4.688, 4.578, 5.396], [-4.656, -2.788, 7.987], [-4.717, 2.723, 7.59], [-3.176, -0.056, 8.099], [-3.165, 1.767, 7.395], [-6.328, 1.896, 7.321], [-4.634, 4.538, 7.39], [-1.586, -0.929, 7.438], [-1.532, 4.522, 7.436], [-6.291, -3.642, 7.358], [-4.743, -0.901, 7.417], [-1.589, 2.666, 7.965], [-6.28, 0.121, 7.923], [-0.037, 0.031, 8.023], [-3.077, 5.438, 8.119], [-6.042, -1.752, 10.149], [-1.536, 2.428, 9.828], [-6.253, 0.425, 9.771], [-0.204, -0.058, 9.907], [-2.815, 5.412, 9.992], [-1.455, 6.421, 10.555], [-1.7, 0.82, 10.563], [-2.592, 3.635, 11.327], [-3.15, -0.01, 9.98], [-4.77, 0.967, 11.345], [-4.907, -2.363, 11.724], [-2.882, -1.866, 11.256], [-6.757, 3.646, 11.491], [-4.643, 3.128, 11.565], [-2.087, 0.761, 13.701], [-5.334, -1.936, 13.745], [-1.368, 6.23, 13.667], [-4.544, 3.465, 13.807], [-1.789, 3.506, 14.294], [-4.899, 0.757, 14.315], [-2.537, -1.944, 14.287], [-5.692, -4.694, 14.371], [-0.595, 2.129, 15.952], [-3.717, -0.592, 15.948], [-2.952, 4.854, 15.942], [-6.086, 2.119, 15.981], [-3.332, 2.118, 16.597], [-6.485, -0.591, 16.579], [-4.13, -3.312, 16.612], [-0.975, -0.602, 16.596], [-0.57, 2.11, 18.825], [-3.729, -0.59, 18.841], [-2.948, 4.86, 18.802], [-6.085, 2.125, 18.859], [-3.331, 2.121, 19.456], [-6.476, -0.599, 19.445], [-4.122, -3.315, 19.509], [-0.977, -0.597, 19.489], [-2.157, 0.755, 21.115], [-5.304, -1.943, 21.109], [-4.496, 3.487, 21.087], [-1.369, 6.212, 21.09]]}}, {"contact_face": "(111)", "contact_strains_percent": [3.0, -2.0], "area_angstrom2": 60.0, "formula": "Al28Ga36Lu20N69Si18", "electron_barrier_eV": 1.84, "hole_barrier_eV": 2.35, "interface_energy_J_per_m2": 0.32, "rough_electron_barrier_at_the_opposite_face_eV": 1.56, "k_mesh": [6, 2, 1], "largest_force_eV_per_angstrom": 0.045, "relaxation_settled": true, "thickest_mixed_layer_angstrom": 1.3, "contact_atoms": 38, "contact_atoms_over_3.6_angstrom_from_the_semiconductors": 18, "structure_from_the_learned_potential": {"lattice_angstrom": [[0.0, 5.448, 0.0], [-11.009, -2.724, 0.0], [3.155, 2.252, 37.055]], "species": ["Lu", "Si", "Lu", "Si", "Si", "Si", "N", "Lu", "Ga", "Lu", "Lu", "Lu", "N", "N", "N", "N", "N", "N", "N", "Ga", "Ga", "Ga", "Ga", "Ga", "Ga", "Ga", "N", "N", "N", "N", "N", "N", "N", "Al", "Al", "Al", "Al", "Al", "Al", "Al", "N", "N", "N", "N", "N", "N", "N", "Ga", "Ga", "Ga", "Ga", "Ga", "Ga", "Ga", "N", "N", "N", "N", "N", "N", "N", "Al", "Al", "Al", "Al", "Al", "Al", "Al", "N", "N", "N", "N", "N", "N", "N", "Ga", "Ga", "Ga", "Ga", "Ga", "Ga", "Ga", "N", "N", "N", "N", "N", "N", "N", "Al", "Al", "Al", "Al", "Al", "Al", "Al", "N", "N", "N", "N", "N", "N", "N", "Ga", "Ga", "Ga", "Ga", "Ga", "Ga", "Ga", "N", "N", "N", "N", "N", "N", "N", "Al", "Al", "Al", "Al", "Al", "Al", "Al", "N", "N", "Ga", "N", "N", "N", "N", "N", "Ga", "Ga", "Ga", "Ga", "Ga", "Ga", "N", "N", "N", "Si", "N", "Lu", "Lu", "Si", "N", "Lu", "Lu", "Si", "Si", "Si", "Lu", "Si", "Lu", "Lu", "Lu", "Si", "Si", "Si", "Si", "Lu", "Lu", "Lu", "Lu", "Si", "Si", "Si", "Si", "Lu", "Lu"], "cartesian_positions_angstrom": [[-6.949, 0.226, -15.166], [-4.056, 0.097, -15.218], [-1.436, 4.374, -15.152], [-9.492, 1.694, -14.988], [-9.992, -1.98, -13.437], [-4.605, 1.422, -13.383], [-1.691, 4.264, -13.072], [-7.401, 2.791, -12.805], [-6.353, -0.005, -12.443], [-3.727, 3.945, -12.398], [-1.662, 0.876, -12.243], [-10.731, 0.976, -12.222], [-7.843, 2.761, -10.612], [-1.539, 2.604, -10.633], [-3.118, -0.042, -10.597], [-0.076, 5.35, -10.574], [-4.673, 2.829, -10.549], [-9.495, 0.044, -10.535], [-6.293, 0.06, -10.484], [-7.916, -0.862, -9.918], [-6.251, 1.909, -9.886], [-3.185, 1.802, -9.857], [-9.383, 1.853, -9.833], [-10.974, -0.99, -9.828], [-1.599, 4.418, -9.808], [-4.737, -0.852, -9.767], [-7.866, -0.895, -7.934], [-6.285, 1.839, -7.921], [-3.145, 1.802, -7.911], [-9.427, 1.83, -7.899], [-0.001, 1.789, -7.892], [-1.582, 4.504, -7.882], [-4.72, -0.888, -7.858], [-9.432, -0.002, -7.329], [-7.854, 2.748, -7.324], [-6.31, 0.024, -7.321], [-4.718, 2.725, -7.31], [-0.0, 5.429, -7.306], [-1.573, 2.695, -7.301], [-3.14, -0.004, -7.293], [-9.439, 0.001, -5.442], [-6.298, 0.008, -5.436], [-7.863, 2.731, -5.438], [-3.142, 0.0, -5.42], [-4.716, 2.725, -5.43], [-0.003, -0.007, -5.428], [-1.574, 2.715, -5.425], [-11.005, -0.912, -4.755], [-7.866, -0.903, -4.756], [-9.432, 1.816, -4.758], [-4.724, -0.904, -4.757], [-6.293, 1.822, -4.755], [-1.572, 4.534, -4.75], [-3.148, 1.816, -4.747], [-11.009, -0.908, -2.798], [-7.864, -0.908, -2.798], [-9.436, 1.816, -2.798], [-4.718, -0.908, -2.798], [-6.291, 1.816, -2.798], [-1.573, 4.54, -2.798], [-3.145, 1.816, -2.798], [-9.436, 0.0, -2.226], [-6.291, 0.0, -2.226], [-7.864, 2.724, -2.226], [-3.145, 0.0, -2.226], [-4.718, 2.724, -2.226], [0.0, 0.0, -2.226], [-1.573, 2.724, -2.226], [-9.436, 0.0, -0.334], [-6.291, 0.0, -0.334], [-7.864, 2.724, -0.334], [-3.145, 0.0, -0.334], [-4.718, 2.724, -0.334], [0.0, 0.0, -0.334], [-1.573, 2.724, -0.334], [-11.009, -0.908, 0.334], [-7.864, -0.908, 0.334], [-9.436, 1.816, 0.334], [-4.718, -0.908, 0.334], [-6.291, 1.816, 0.334], [-1.573, 4.54, 0.334], [-3.145, 1.816, 0.334], [-11.009, -0.908, 2.3], [-7.864, -0.908, 2.3], [-9.436, 1.816, 2.3], [-4.718, -0.908, 2.3], [-6.291, 1.816, 2.3], [-1.573, 4.54, 2.3], [-3.145, 1.816, 2.3], [-9.436, 0.0, 2.872], [-6.291, 0.0, 2.872], [-7.864, 2.724, 2.872], [-3.145, 0.0, 2.872], [-4.718, 2.724, 2.872], [0.0, 0.0, 2.872], [-1.573, 2.724, 2.872], [-9.438, -0.005, 4.784], [-6.295, 0.001, 4.776], [-7.859, 2.721, 4.776], [-3.152, 0.004, 4.769], [-4.723, 2.722, 4.771], [0.003, 0.009, 4.782], [-1.57, 2.723, 4.783], [-11.008, -0.902, 5.43], [-7.858, -0.914, 5.424], [-9.43, 1.816, 5.409], [-4.723, -0.912, 5.415], [-6.288, 1.814, 5.435], [-1.579, 4.549, 5.397], [-3.154, 1.82, 5.415], [-1.578, 4.56, 7.363], [-9.435, 1.808, 7.38], [-4.717, -0.918, 7.385], [-7.858, -0.924, 7.408], [-3.15, 1.828, 7.397], [-6.288, 1.808, 7.427], [-11.006, -0.896, 7.487], [-1.612, 2.774, 7.916], [-3.156, 0.005, 7.922], [-11.008, 2.683, 7.919], [-9.387, 0.02, 7.95], [-6.278, -0.021, 7.957], [-7.876, 2.704, 7.968], [-4.716, 2.732, 7.973], [-3.161, 0.007, 9.8], [-11.01, 2.696, 9.839], [-0.014, 1.833, 10.047], [-6.284, -0.052, 9.856], [-7.913, 2.655, 9.868], [-1.586, 2.826, 9.861], [-4.697, 2.743, 9.909], [-9.394, 0.01, 9.917], [-6.299, 1.774, 10.449], [-3.113, 1.806, 10.496], [-7.824, -0.985, 10.518], [-1.607, 4.657, 10.618], [-4.697, -0.866, 10.569], [-9.477, 1.801, 10.655], [-6.218, 1.734, 12.351], [-7.851, -1.267, 12.417], [-4.658, -0.844, 12.535], [-2.088, 0.929, 12.586], [-9.973, 1.815, 12.583], [-4.367, 2.545, 13.194], [-9.847, -1.422, 13.325], [-7.178, 2.815, 13.249], [-0.98, 1.868, 13.533], [-6.466, -0.048, 13.685], [-0.864, 4.007, 13.716], [-3.58, -0.328, 13.858], [-9.022, 1.369, 14.055], [-4.467, 1.252, 15.675], [-1.517, 1.316, 15.745], [-9.948, 2.738, 15.802], [-7.025, 2.667, 15.991], [-3.706, 3.952, 16.444], [-9.204, -0.046, 16.486], [-6.3, -0.137, 16.628], [-0.8, 3.965, 16.602], [-7.266, 1.281, 18.395], [-1.773, -0.096, 18.352], [-9.861, 2.586, 18.6], [-4.359, 1.204, 18.56], [-6.478, -1.493, 19.154], [-1.001, 2.557, 19.054], [-9.074, -0.179, 19.301], [-3.575, 3.862, 19.302], [-10.077, 1.135, 21.076], [-4.532, -0.187, 21.097], [-1.651, -0.287, 21.212], [-7.137, 1.257, 21.164]]}, "structure_relaxed_in_r2scan": {"lattice_angstrom": [[0.0, 5.448, 0.0], [-11.009, -2.724, 0.0], [3.474, 2.28, 37.18]], "species": ["Lu", "Si", "Lu", "Si", "Si", "Si", "N", "Lu", "Ga", "Lu", "Lu", "Lu", "N", "N", "N", "N", "N", "N", "N", "Ga", "Ga", "Ga", "Ga", "Ga", "Ga", "Ga", "N", "N", "N", "N", "N", "N", "N", "Al", "Al", "Al", "Al", "Al", "Al", "Al", "N", "N", "N", "N", "N", "N", "N", "Ga", "Ga", "Ga", "Ga", "Ga", "Ga", "Ga", "N", "N", "N", "N", "N", "N", "N", "Al", "Al", "Al", "Al", "Al", "Al", "Al", "N", "N", "N", "N", "N", "N", "N", "Ga", "Ga", "Ga", "Ga", "Ga", "Ga", "Ga", "N", "N", "N", "N", "N", "N", "N", "Al", "Al", "Al", "Al", "Al", "Al", "Al", "N", "N", "N", "N", "N", "N", "N", "Ga", "Ga", "Ga", "Ga", "Ga", "Ga", "Ga", "N", "N", "N", "N", "N", "N", "N", "Al", "Al", "Al", "Al", "Al", "Al", "Al", "N", "N", "Ga", "N", "N", "N", "N", "N", "Ga", "Ga", "Ga", "Ga", "Ga", "Ga", "N", "N", "N", "Si", "N", "Lu", "Lu", "Si", "N", "Lu", "Lu", "Si", "Si", "Si", "Lu", "Si", "Lu", "Lu", "Lu", "Si", "Si", "Si", "Si", "Lu", "Lu", "Lu", "Lu", "Si", "Si", "Si", "Si", "Lu", "Lu"], "cartesian_positions_angstrom": [[-7.041, 0.204, -15.127], [-4.078, 0.057, -15.191], [-1.476, 4.323, -15.18], [-9.556, 1.669, -15.022], [-9.952, -1.897, -13.452], [-4.59, 1.39, -13.349], [-1.644, 4.303, -13.07], [-7.416, 2.774, -12.771], [-6.399, -0.003, -12.433], [-3.704, 3.975, -12.417], [-1.651, 0.881, -12.26], [-10.696, 0.995, -12.247], [-7.843, 2.761, -10.585], [-1.537, 2.61, -10.623], [-3.104, -0.047, -10.581], [-0.068, 5.356, -10.561], [-4.66, 2.83, -10.53], [-9.506, 0.049, -10.506], [-6.29, 0.061, -10.458], [-7.915, -0.856, -9.923], [-6.243, 1.91, -9.888], [-3.178, 1.796, -9.869], [-9.389, 1.858, -9.83], [-10.98, -0.988, -9.831], [-1.59, 4.419, -9.822], [-4.733, -0.853, -9.779], [-7.867, -0.893, -7.919], [-6.284, 1.843, -7.905], [-3.143, 1.802, -7.901], [-9.428, 1.833, -7.882], [-0.005, 1.79, -7.877], [-1.579, 4.504, -7.872], [-4.717, -0.886, -7.851], [-9.433, -0.001, -7.333], [-7.853, 2.75, -7.324], [-6.308, 0.025, -7.327], [-4.715, 2.728, -7.317], [-0.001, 5.43, -7.305], [-1.574, 2.696, -7.302], [-3.139, -0.004, -7.298], [-9.439, 0.001, -5.433], [-6.296, 0.008, -5.429], [-7.861, 2.731, -5.427], [-3.141, 0.0, -5.413], [-4.714, 2.726, -5.424], [-0.002, -0.007, -5.418], [-1.573, 2.715, -5.416], [-11.005, -0.912, -4.759], [-7.865, -0.903, -4.761], [-9.431, 1.815, -4.762], [-4.723, -0.904, -4.763], [-6.291, 1.822, -4.761], [-1.572, 4.533, -4.754], [-3.147, 1.815, -4.752], [-11.009, -0.908, -2.798], [-7.864, -0.908, -2.798], [-9.436, 1.816, -2.798], [-4.718, -0.908, -2.798], [-6.291, 1.816, -2.798], [-1.573, 4.54, -2.798], [-3.145, 1.816, -2.798], [-9.436, 0.0, -2.226], [-6.291, 0.0, -2.226], [-7.864, 2.724, -2.226], [-3.145, 0.0, -2.226], [-4.718, 2.724, -2.226], [0.0, 0.0, -2.226], [-1.573, 2.724, -2.226], [-9.436, 0.0, -0.334], [-6.291, 0.0, -0.334], [-7.864, 2.724, -0.334], [-3.145, 0.0, -0.334], [-4.718, 2.724, -0.334], [0.0, 0.0, -0.334], [-1.573, 2.724, -0.334], [-11.009, -0.908, 0.334], [-7.864, -0.908, 0.334], [-9.436, 1.816, 0.334], [-4.718, -0.908, 0.334], [-6.291, 1.816, 0.334], [-1.573, 4.54, 0.334], [-3.145, 1.816, 0.334], [-11.009, -0.908, 2.3], [-7.864, -0.908, 2.3], [-9.436, 1.816, 2.3], [-4.718, -0.908, 2.3], [-6.291, 1.816, 2.3], [-1.573, 4.54, 2.3], [-3.145, 1.816, 2.3], [-9.436, 0.0, 2.872], [-6.291, 0.0, 2.872], [-7.864, 2.724, 2.872], [-3.145, 0.0, 2.872], [-4.718, 2.724, 2.872], [0.0, 0.0, 2.872], [-1.573, 2.724, 2.872], [-9.434, -0.008, 4.762], [-6.3, -0.002, 4.774], [-7.862, 2.719, 4.772], [-3.156, 0.001, 4.761], [-4.727, 2.719, 4.766], [0.003, -0.002, 4.758], [-1.575, 2.719, 4.762], [-11.006, -0.911, 5.426], [-7.871, -0.916, 5.447], [-9.437, 1.805, 5.428], [-4.727, -0.914, 5.428], [-6.294, 1.811, 5.45], [-1.576, 4.544, 5.406], [-3.153, 1.818, 5.426], [-1.58, 4.554, 7.35], [-9.446, 1.79, 7.381], [-4.729, -0.919, 7.389], [-7.877, -0.93, 7.419], [-3.151, 1.822, 7.39], [-6.292, 1.806, 7.431], [-11.01, -0.91, 7.383], [-1.567, 2.748, 7.926], [-3.152, -0.004, 7.933], [-11.012, 2.715, 7.946], [-9.451, -0.01, 8.006], [-6.298, -0.027, 7.983], [-7.897, 2.692, 7.991], [-4.713, 2.728, 7.994], [-3.165, 0.012, 9.812], [-11.01, 2.7, 9.81], [-0.07, 1.779, 10.57], [-6.297, -0.051, 9.881], [-7.922, 2.653, 9.887], [-1.56, 2.795, 9.799], [-4.707, 2.747, 9.929], [-9.449, -0.019, 9.919], [-6.314, 1.779, 10.474], [-3.078, 1.829, 10.464], [-7.881, -0.972, 10.527], [-1.577, 4.6, 10.538], [-4.695, -0.851, 10.594], [-9.523, 1.781, 10.634], [-6.221, 1.78, 12.384], [-7.872, -1.218, 12.449], [-4.629, -0.796, 12.574], [-1.861, 1.078, 12.534], [-9.976, 1.796, 12.618], [-4.354, 2.596, 13.169], [-9.946, -1.367, 13.24], [-7.2, 2.866, 13.268], [-1.083, 1.936, 13.843], [-6.454, -0.011, 13.657], [-0.831, 4.058, 13.805], [-3.5, -0.225, 13.839], [-9.021, 1.408, 14.097], [-4.429, 1.248, 15.712], [-1.466, 1.339, 15.917], [-9.911, 2.78, 15.857], [-7.0, 2.686, 15.998], [-3.615, 3.993, 16.527], [-9.121, -0.011, 16.553], [-6.221, -0.148, 16.664], [-0.707, 3.972, 16.711], [-7.113, 1.32, 18.47], [-1.636, -0.077, 18.521], [-9.714, 2.575, 18.675], [-4.221, 1.189, 18.634], [-6.269, -1.47, 19.226], [-0.803, 2.569, 19.188], [-8.888, -0.198, 19.37], [-3.389, 3.844, 19.405], [-9.806, 1.115, 21.198], [-4.292, -0.202, 21.2], [-1.406, -0.31, 21.352], [-6.88, 1.238, 21.221]]}}], "notes_on_the_results": {"notes": ["in cells 1 and 2 the two interfaces together hold much more N than the semiconductor's formula gives, as the search could add and remove atoms; a real contact with less N to draw on could have another barrier", "in 1 of its 2 cells the two crystals have mixed, so the interface isn't abrupt: the barrier there is that of the mixed layer found, and not of the contact's own crystal and face, and the interface energy includes the heat of that reaction, as far as this thin cell and short search let it go", "the search could add or remove atoms at the chemical potentials given, as if from a reservoir, and the interface energy includes what that gained; had the two crystals been their only source, with pure elements left over or the alloy's proportions shifted, the same cells would give 1.03 J/m², or less if those elements reacted in turn", "the bulk lattices, and any relaxation that isn't's, with its printed forces, are from older builds, which hold a lanthanide's 4f shell in the core by other PAW files: pslibrary's, with an added f projector"]}, "run_times": ["structure search with the learned potential PET-MAD, 6 runs (111 to 178 atoms): 558 to 783 s each on 16 vCPUs (AMD EPYC, Intel Xeon).", "r²SCAN relaxation in our DFT code, 2 runs (166 to 171 atoms): 1,296 to 2,496 s each on 16 vCPUs (AMD EPYC).", "r²SCAN single point of a contact's cell in our DFT code, 2 runs (166 to 171 atoms): 75 to 120 s each on 16 vCPUs (AMD EPYC).", "r²SCAN single point of the bulk semiconductor in our DFT code (4 atoms): 4 s on 16 vCPUs (AMD EPYC).", "r²SCAN single points of the bulk references in our DFT code, 3 runs (2 to 4 atoms): 5 to 13 s each on 8 vCPUs (AMD EPYC, Intel Xeon).", "r²SCAN single points of the bulk references in our DFT code, 4 runs (1 to 4 atoms): 4 to 7 s each on 16 vCPUs (AMD EPYC)."]}